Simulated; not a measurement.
{"formula": "KNaMoBr6", "space_group": "P-31c", "property": "relaxed structure and formation energy", "method": {"name": "r²SCAN+U+rVV10 (U = 2.7 eV on Mo)", "program": "dft", "known_error": "On oxides and halides with a U in our tests, it missed measured formation enthalpies by 0.03 eV per atom and volumes by 2% on average. Its competing phases and elements may have used any of our builds. Put on one zero, their energies agreed within 0.13 meV per atom in nine of ten, but about one magnetic run in fifty ended in another state."}, "notes": ["A learned potential took the relaxation's first steps, and DFT finished it. No distortion of lower symmetry was looked for, except any that an order of spins or orbitals brings, so the crystal may be unstable against one.", "The hull is built from a list of measured and predicted phases of these elements, in the same method. Most of those were relaxed by a learned potential and then loosely by DFT, which in a few left the potential's cell as it was.", "The energies of the metals with a U, and of O₂, F₂ and Cl₂, each have a shift that is fitted to measured formation enthalpies.", "The formation energy is relative to bcc K, bcc Na, Mo's fitted energy and solid Br₂.", "Our list of phases has no other structure of this formula, so none was compared.", "r²SCAN+U+rVV10 can choose the wrong magnetic order, or give one to a crystal that really has none."], "caution": "Some of these results are doubtful; see the notes after them.", "values": {"formation_energy_eV_per_atom": -1.174, "energy_above_hull_meV_per_atom": 76, "band_gap_eV": 0.73, "gap_is_direct": false, "least_direct_gap_eV": 0.91, "density_g_per_cm3": 3.59, "volume_Å3_per_atom": 32.73, "magnetic_order": "ferromagnetic", "kind_of_order_is_decided_in_this_method": true, "net_moment_μB_per_formula_unit": 2.0, "dimensions_of_bonding": 3, "is_polar": false, "nearest_neighbours_Å": {"Mo–Br": 2.56, "Na–Br": 2.92, "K–Br": 3.19}, "neighbours": {"K": "6 Br at 3.19 Å [KBr₆ octahedron]", "Na": "6 Br at 2.92 Å [NaBr₆ octahedron, angles 75 to 96°]", "Mo": "6 Br at 2.56 Å [MoBr₆ octahedron]", "Br": "1 Mo at 2.56 Å, 1 Na at 2.92 Å and 1 K at 3.19 Å"}, "lowest_mixture_of_other_formulas": [{"formula": "K2MoBr6", "space_group": "P4/mnc", "share_of_atoms": 0.333, "formation_energy_eV_per_atom": -1.295, "structure_is_from": "our own calculations"}, {"formula": "MoBr3", "space_group": "R-3", "share_of_atoms": 0.296, "formation_energy_eV_per_atom": -0.895, "structure_is_by_analogy": true}, {"formula": "NaBr", "space_group": "Fm-3m", "share_of_atoms": 0.222, "formation_energy_eV_per_atom": -1.8, "structure_is_from": "the Materials Project"}, {"formula": "KBr3", "space_group": "Pnma", "share_of_atoms": 0.148, "formation_energy_eV_per_atom": -1.036, "structure_is_by_analogy": true}], "energy_above_that_mixture_meV_per_atom": 76}, "structure": {"cell": {"a": 7.225, "c": 13.032}, "sites": [["K", "2b", 0, 0, 0], ["Na", "2c", "1/3", "2/3", 0.25], ["Mo", "2d", "2/3", "1/3", 0.25], ["Br", "12i", 0.0378, 0.3855, 0.6359]], "relaxed_in": "r²SCAN+U+rVV10 (U = 2.7 eV on Mo)", "before_relaxation": {"source": "a calculated one from the Alexandria database", "space_group": "P-31c", "cell": {"a": 7.354, "c": 13.734}, "sites": [["K", "2b", 0, 0, 0], ["Na", "2c", "1/3", "2/3", 0.25], ["Mo", "2d", "2/3", "1/3", 0.25], ["Br", "12i", 0.0429, 0.3903, 0.6413]]}}, "notes_on_the_results": {"notes": ["Through its 6 Br, Na shares edges with 3 Mo. Through its 6 Br, Mo shares edges with 3 Na. That count leaves out K.", "Occupations of the d shells' natural orbitals, out of 1 for each spin, with U = 2.7 eV on Mo: Mo, majority 0.99 × 2, 0.47 × 2, 0.35 and minority 0.39 × 2, 0.18, 0.13 × 2.", "The electrons with a U may settle in several states, and this is the lowest that a search found in this cell.", "The band gap is indirect, from M to Γ. Both edges of the gap belong to the majority spin. The least direct gap within one spin lies at Γ.", "The gap in r²SCAN+U+rVV10 may be too narrow, but a U on Mo or W can also open a gap in a crystal that is really a metal."]}, "run_times": {"relaxation_and_ground_state": ["The learned potential PET-MAD, first guess at the structure, which DFT may not use (18 atoms): 16 s on 4 vCPUs (AMD EPYC).", "r²SCAN+U+rVV10 single point, 13 runs (spin-polarised): from 6 s (18 atoms, 48 k-points, light settings) to 76 s (36 atoms, 32 k-points, light settings) on 16 vCPUs, summing to 5.4 min.", "r²SCAN+U+rVV10 single point, 2 runs (18 atoms, 12 k-points, spin-polarised, light settings): 16 to 18 s each on 4 vCPUs (Intel Xeon).", "r²SCAN+U+rVV10 search for the lowest filling of the orbitals, 2 runs (18 atoms, 2×2×2 k-mesh, spin-polarised, light settings): 33 s to 6.0 min each on 4 vCPUs (Intel Xeon).", "r²SCAN+U+rVV10 relaxation (18 atoms, 48 k-points, spin-polarised, 5 steps): 27 s on 16 vCPUs (Intel Xeon).", "r²SCAN+U+rVV10 single point (18 atoms, 48 k-points, light settings): 40 s on 4 vCPUs (Intel Xeon).", "r²SCAN+U+rVV10 single point with band energies, 2 runs (18 atoms, 100 k-points, spin-polarised): 8 s (bands at 9 k-points) and 13 s (bands at 36 k-points) on 16 vCPUs (AMD EPYC).", "Together these used 2.2 vCPU-hours."]}}